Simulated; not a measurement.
{"formula": "LaSbO4", "space_group": "P2_1/c", "property": "Bader charges", "method": {"name": "r²SCAN, with Bader's analysis of the density", "program": "our DFT code", "known_error": "In our tests on over 100 crystals, our DFT code's and VASP's mean charges of an element differed by 0.01 e in the median, and by about 0.3 e at most, in perchlorates, where our DFT code's match a calculation with all the electrons."}, "notes": ["A Bader charge is not an oxidation state: in a salt it's usually smaller, and in an alloy it also counts how the atoms share the space.", "Our own script averages the atoms' charges, and gives any maximum of the density on a bond between two like atoms of a non-metal or metalloid to those atoms.", "The values leave out spin–orbit coupling.", "The remaining notes are on the crystal's structure and ground state.", "The gap in r²SCAN is typically 20 to 30% too narrow, by our tests."], "caution": "The crystal's structure or ground state is in some doubt; see the notes after the results.", "structure": {"cell": {"a": 5.421, "b": 5.095, "c": 13.672, "beta": 109.52}, "sites": [["La", "4e", 0.1553, 0.1994, 0.1638], ["Sb", "4e", 0.4189, 0.2485, 0.4306], ["O", "4e", 0.0877, 0.1244, 0.333], ["O", "4e", 0.2563, 0.5638, 0.4722], ["O", "4e", 0.3632, 0.0714, 0.5552], ["O", "4e", 0.4948, 0.1045, 0.8136]], "relaxed_in": "r²SCAN", "starting_structure": "a calculated one from the Materials Project"}, "values": {"mean_charges_e": {"La": 2.26, "Sb": 3.04, "O": -1.33}, "mean_basin_volumes_Å3": {"La": 19.3, "Sb": 9.1, "O": 15.2}}, "ground_state": {"method": "r²SCAN", "program": "our DFT code", "energy_above_hull_meV_per_atom": 0, "magnetic_order": "none"}, "notes_on_the_results": {"notes": ["The remaining notes are on the crystal's structure and ground state.", "Only estimates put some other structures of this formula higher, so one may still be lower. They rest partly on a stored DFT result in ABINIT's r²SCAN, shifted by a fit to the scale of our DFT code's r²SCAN, and partly on a structure that a learned potential relaxed, and DFT didn't."]}, "run_times": {"this_property": ["Our DFT code, r²SCAN single point with Bader charges (24 atoms, 100 k-points): 20 s on 16 vCPUs (AMD EPYC)."]}}